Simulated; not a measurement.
{"material": "amorphous SiO₂/largely crystalline HfO₂ with an oxide layer of 75% Ga and 25% Ge", "family": "dipole layers between amorphous silica and largely crystalline hafnia", "design": {"dopant": "Ge", "codopant": "Ga", "share": 75}, "added_cations_1e14_per_cm2": {"Ga": 5.44, "Ge": 1.81}, "method": "Learned potentials made this structure. NEP89 quenched the two films, and PET-MAD relaxed them, and then, with every mass set to 25 u, melted the middle of the stack at 5000 K, held it at 3200 K for 4.5 ps, cooled it to 1400 K in 9 ps and then to 100 K, and relaxed it. r²SCAN at 500 eV (PAW, Γ point, dipole correction) then relaxed it for up to 12 steps, towards 0.12 eV/Å. Atoms tagged 0 stayed where the potentials put them, and those tagged 2 moved as one body. The undoped stacks' and crystalline oxides' values were calculated beforehand in the DFT code, with the same PAW files. A threshold shift is the vacuum step of a blank, which is the same stack with a layer of HfO₂, less this stack's.", "check_against_measurements": "This method missed its check: for six elements, differences between mean shifts were 0.32 V off, where 0.25 was allowed and predicting no change gives 0.44. That supports a large change's direction, and not its size. The other quantities are unchecked. No measured shift was compared for Ga. No measured shift was compared for Ge.", "limits": "There is no silicon channel, gate metal or fixed charge, and the layer was put at the interface by hand. The potentials have no explicit long-range electrostatics. PET-MAD's energies favour large dipoles more than r²SCAN's do, so it probably exaggerates differences between layers. The slab's free faces can set its gap. The melt's height is fixed by an assumed volume for each oxide, which the added thickness mostly repeats.", "note": "This is one small glass. Its step scatters from glass to glass by 0.6 to 1.2 V, depending on the layer, so only the mean of many is a prediction. A state's shares are as the DFT code divides it among the atoms, and another division would give other shares.", "zero_of_the_shifts": "The blank only adds HfO₂ to HfO₂, which should shift nothing, yet its vacuum step lies 0.26 ± 0.05 V from that of the stack with no layer, for an unknown cause. So the zero of these shifts is unsure by about that much, and those from the blank were mostly more negative than the measured ones.", "threshold_shift_of_all_cells_V": {"mean": 0.175, "standard_error": 0.072, "cells": 128, "mean_from_the_stack_with_no_layer": 0.44}, "r2SCAN": {"vacuum_step_hafnia_less_silica_eV": -0.901, "slab_gap_eV": 3.216, "highest_filled_state_shares": {"Si": 0.0, "O": 0.95, "Hf": 0.05, "Ga": 0.0, "Ge": 0.0}, "lowest_empty_state_shares": {"Si": 0.01, "O": 0.53, "Hf": 0.2, "Ga": 0.23, "Ge": 0.02}, "threshold_shift_V": -1.016, "largest_force_left_eV_per_angstrom": 0.341, "dopants": {"Ga": {"effective_coordination_number": 4.21, "oxygen_bond_angstrom": 1.871, "share_of_its_oxygens_on_Si": 0.35, "share_of_its_oxygens_on_Hf": 0.65}, "Ge": {"effective_coordination_number": 3.94, "oxygen_bond_angstrom": 1.749, "share_of_its_oxygens_on_Si": 0.12, "share_of_its_oxygens_on_Hf": 0.62}}, "Si_O_Si_bridges": 44, "oxygens_on_one_Si": 8, "O_O_bonds": 0}, "structure_from_the_learned_potentials": {"cell_angstrom": [10.5, 10.5, 29.0], "elements": "Si Si O O Si O Si O O O O O Si O O O Si O O O O Si O O Si O O O O O Si O O O O O O Si O O Si O O O Si O O O O O O Si O Si O O O Si O Si Si O Si Si Si Si Si O Si O Si O O O O Hf O Hf O O Hf O O Hf Hf Hf O Hf Hf O Hf O O O O O O O O Hf Hf O O O Hf Hf O Hf O O O O O Hf O O Hf Hf O O O Hf O O O O O Hf O O O Hf Hf O O O O Hf Hf Hf O O O O Ga O O O Ga O Ga O Ga O O Ge O O Ge Ga O Ga O O O", "tags": "111011001010100101001111001110011000111011100111001000000111101000000110222122221111121121111222212122212212221121122211112111211122212211212121111111111111111111111", "positions_angstrom": [[0.627, 7.688, 10.92], [0.803, 4.638, 11.627], [9.691, 7.639, 10.132], [8.092, 8.083, 7.947], [0.232, 2.9, 9.252], [7.809, 7.754, 12.923], [3.524, 4.917, 7.972], [3.116, 3.634, 7.028], [1.476, 10.44, 10.016], [4.098, 6.416, 5.481], [4.551, 3.606, 11.664], [0.769, 2.7, 6.052], [1.233, 1.059, 11.108], [2.774, 8.664, 6.451], [2.64, 6.227, 7.614], [7.465, 1.423, 10.039], [5.498, 5.743, 6.113], [0.532, 4.269, 10.067], [1.29, 6.825, 5.525], [4.812, 10.078, 6.045], [0.776, 0.773, 12.683], [4.868, 3.667, 10.098], [1.962, 8.024, 9.951], [3.59, 9.578, 11.279], [6.309, 0.128, 6.239], [5.06, 5.32, 7.619], [5.166, 8.07, 12.651], [0.418, 8.741, 12.092], [3.551, 4.433, 9.497], [6.863, 2.955, 7.682], [2.055, 2.389, 7.008], [5.143, 2.248, 9.358], [0.809, 6.23, 11.642], [10.346, 6.828, 7.866], [1.585, 2.335, 8.566], [8.13, 5.674, 8.96], [2.591, 1.908, 11.263], [7.172, 0.805, 11.527], [5.847, 1.426, 12.253], [6.619, 6.899, 6.057], [3.226, 2.994, 12.293], [10.443, 1.882, 10.513], [6.644, 7.133, 10.671], [3.594, 10.123, 8.48], [2.75, 7.057, 6.22], [8.203, 5.213, 11.566], [6.169, 4.564, 10.028], [6.918, 9.7, 11.396], [6.418, 1.572, 5.48], [9.166, 7.465, 5.625], [8.351, 1.227, 12.512], [3.431, 10.082, 6.874], [10.021, 4.987, 6.114], [7.791, 7.989, 6.34], [2.642, 0.963, 6.51], [6.151, 4.342, 5.506], [6.517, 0.387, 7.824], [3.934, 9.117, 12.834], [0.236, 4.375, 16.359], [2.765, 9.475, 9.85], [5.056, 1.335, 13.662], [9.66, 3.036, 8.035], [7.271, 5.649, 10.36], [9.029, 7.041, 8.786], [10.364, 6.546, 6.255], [6.956, 3.012, 6.049], [6.589, 1.735, 8.709], [8.534, 3.008, 5.653], [9.867, 3.431, 6.46], [2.128, 4.152, 12.398], [6.631, 8.186, 11.909], [7.341, 9.453, 5.786], [5.933, 7.424, 23.514], [8.325, 9.173, 21.507], [3.125, 0.424, 23.462], [9.838, 0.281, 16.246], [5.604, 2.174, 21.703], [9.742, 0.42, 21.992], [5.932, 0.425, 23.514], [3.076, 9.175, 21.505], [7.751, 5.856, 19.438], [3.723, 2.287, 13.658], [10.243, 1.75, 17.613], [2.938, 4.839, 19.4], [6.014, 2.356, 19.505], [7.077, 9.173, 23.092], [9.796, 3.726, 19.728], [6.025, 0.475, 17.058], [4.491, 7.424, 21.988], [3.164, 5.345, 17.571], [3.21, 9.67, 19.427], [4.063, 9.731, 17.406], [4.621, 0.477, 19.927], [5.604, 5.673, 21.702], [3.075, 2.175, 21.505], [0.683, 0.421, 23.518], [3.075, 5.677, 21.505], [2.648, 8.686, 13.774], [8.373, 3.925, 23.466], [2.514, 8.747, 16.327], [1.828, 5.671, 23.092], [5.932, 3.925, 23.516], [0.353, 9.173, 21.704], [4.117, 7.426, 16.31], [7.078, 5.673, 23.093], [1.828, 2.172, 23.092], [6.13, 5.904, 17.912], [7.077, 2.173, 23.093], [0.683, 3.922, 23.52], [3.124, 3.924, 23.461], [5.192, 4.949, 15.486], [4.154, 7.69, 19.664], [8.325, 2.175, 21.508], [5.396, 7.722, 18.103], [9.464, 9.346, 17.676], [3.125, 7.424, 23.464], [9.741, 7.422, 21.993], [4.492, 3.925, 21.988], [1.762, 3.411, 19.155], [7.113, 0.716, 18.893], [4.495, 3.841, 19.906], [9.515, 3.765, 17.702], [0.353, 5.672, 21.706], [9.785, 6.264, 14.155], [10.19, 3.837, 12.634], [6.932, 7.698, 19.616], [0.352, 2.172, 21.708], [7.033, 5.227, 16.189], [7.131, 3.963, 19.511], [7.777, 3.351, 16.759], [0.685, 7.422, 23.517], [1.83, 9.171, 23.092], [9.741, 3.922, 21.993], [7.682, 4.114, 14.391], [8.374, 7.424, 23.467], [8.374, 0.422, 23.465], [5.262, 2.13, 17.726], [8.136, 9.468, 19.291], [4.492, 0.425, 21.99], [0.512, 1.858, 19.513], [5.603, 9.175, 21.702], [9.591, 0.357, 19.955], [8.325, 5.676, 21.508], [1.822, 8.621, 18.218], [0.078, 7.909, 18.125], [4.529, 10.31, 13.778], [0.785, 7.393, 16.422], [7.587, 7.048, 15.551], [0.881, 9.502, 13.663], [9.643, 9.173, 14.628], [7.747, 2.323, 15.172], [2.409, 5.71, 14.819], [0.7, 5.818, 15.445], [5.963, 1.604, 14.977], [6.689, 9.13, 17.623], [3.716, 5.694, 15.946], [8.699, 5.641, 17.703], [1.259, 10.157, 15.504], [8.7, 7.716, 14.409], [8.757, 4.942, 13.216], [9.582, 1.864, 14.821], [9.877, 1.987, 13.029], [7.86, 0.628, 16.197], [9.594, 7.46, 19.639], [1.816, 0.472, 19.521]]}, "structure_after_r2SCAN": {"cell_angstrom": [10.5, 10.5, 29.0], "elements": "Si Si O O Si O Si O O O O O Si O O O Si O O O O Si O O Si O O O O O Si O O O O O O Si O O Si O O O Si O O O O O O Si O Si O O O Si O Si Si O Si Si Si Si Si O Si O Si O O O O Hf O Hf O O Hf O O Hf Hf Hf O Hf Hf O Hf O O O O O O O O Hf Hf O O O Hf Hf O Hf O O O O O Hf O O Hf Hf O O O Hf O O O O O Hf O O O Hf Hf O O O O Hf Hf Hf O O O O Ga O O O Ga O Ga O Ga O O Ge O O Ge Ga O Ga O O O", "tags": "111011001010100101001111001110011000111011100111001000000111101000000110222122221111121121111222212122212212221121122211112111211122212211212121111111111111111111111", "positions_angstrom": [[0.645, 7.703, 10.889], [0.812, 4.65, 11.563], [9.699, 7.657, 10.12], [8.092, 8.083, 7.947], [0.241, 2.927, 9.232], [7.845, 7.997, 12.68], [3.524, 4.917, 7.972], [3.116, 3.634, 7.028], [1.464, 10.463, 9.971], [4.098, 6.416, 5.481], [4.549, 3.648, 11.659], [0.769, 2.7, 6.052], [1.269, 1.094, 11.06], [2.774, 8.664, 6.451], [2.64, 6.227, 7.614], [7.529, 1.481, 9.988], [5.498, 5.743, 6.113], [0.56, 4.314, 9.992], [1.29, 6.825, 5.525], [4.812, 10.078, 6.045], [0.82, 0.84, 12.626], [4.87, 3.66, 10.094], [1.967, 8.044, 9.91], [3.572, 9.632, 11.257], [6.309, 0.128, 6.239], [5.06, 5.32, 7.619], [5.148, 8.059, 12.572], [0.477, 8.746, 12.072], [3.554, 4.43, 9.492], [6.863, 2.955, 7.682], [2.055, 2.389, 7.008], [5.144, 2.227, 9.37], [0.86, 6.238, 11.586], [10.346, 6.828, 7.866], [1.585, 2.335, 8.566], [8.13, 5.674, 8.96], [2.636, 1.93, 11.181], [7.203, 0.777, 11.428], [5.999, 1.552, 12.215], [6.619, 6.899, 6.057], [3.228, 2.999, 12.26], [10.463, 1.928, 10.506], [6.55, 7.16, 10.536], [3.594, 10.123, 8.48], [2.75, 7.057, 6.22], [8.115, 5.344, 11.573], [6.178, 4.536, 9.992], [6.697, 9.753, 11.171], [6.418, 1.572, 5.48], [9.166, 7.465, 5.625], [8.503, 0.909, 12.324], [3.431, 10.082, 6.874], [10.021, 4.987, 6.114], [7.791, 7.989, 6.34], [2.642, 0.963, 6.51], [6.151, 4.342, 5.506], [6.517, 0.387, 7.824], [3.978, 9.164, 12.793], [0.217, 4.517, 15.875], [2.757, 9.494, 9.832], [5.137, 1.396, 13.576], [9.66, 3.036, 8.035], [7.218, 5.679, 10.321], [9.029, 7.041, 8.786], [10.364, 6.546, 6.255], [6.956, 3.012, 6.049], [6.589, 1.735, 8.709], [8.534, 3.008, 5.653], [9.867, 3.431, 6.46], [2.094, 4.118, 12.375], [6.56, 8.24, 11.749], [7.341, 9.453, 5.786], [5.713, 7.657, 23.298], [8.105, 9.406, 21.291], [2.905, 0.656, 23.245], [9.829, 0.434, 16.108], [5.384, 2.407, 21.487], [9.522, 0.653, 21.776], [5.712, 0.657, 23.298], [2.856, 9.408, 21.288], [7.774, 5.787, 19.229], [3.74, 2.25, 13.589], [10.215, 1.957, 17.416], [2.698, 5.065, 19.17], [5.798, 2.467, 19.316], [6.856, 9.406, 22.875], [9.397, 4.243, 19.54], [5.966, 0.588, 16.913], [4.271, 7.657, 21.771], [3.154, 5.53, 17.386], [3.12, 9.814, 19.199], [4.012, 9.906, 17.232], [4.436, 0.709, 19.721], [5.384, 5.906, 21.486], [2.855, 2.408, 21.289], [0.463, 0.653, 23.301], [2.855, 5.91, 21.289], [2.69, 8.826, 13.768], [8.153, 4.157, 23.25], [2.551, 8.878, 16.13], [1.608, 5.904, 22.876], [5.712, 4.158, 23.3], [0.133, 9.405, 21.488], [4.176, 7.572, 16.16], [6.858, 5.906, 22.876], [1.608, 2.404, 22.876], [6.181, 6.002, 17.693], [6.857, 2.405, 22.876], [0.463, 4.154, 23.304], [2.903, 4.156, 23.244], [5.231, 5.062, 15.315], [4.074, 7.877, 19.5], [8.105, 2.408, 21.292], [5.434, 7.786, 18.013], [9.438, 9.485, 17.486], [2.905, 7.657, 23.247], [9.52, 7.654, 21.776], [4.272, 4.157, 21.772], [1.278, 3.83, 18.761], [6.935, 0.806, 18.779], [4.138, 3.959, 19.668], [9.757, 4.054, 17.466], [0.133, 5.904, 21.489], [9.805, 6.433, 13.922], [10.14, 3.862, 12.489], [6.938, 7.739, 19.428], [0.132, 2.405, 21.491], [7.096, 5.366, 15.996], [6.754, 4.151, 19.46], [7.906, 3.552, 16.693], [0.464, 7.654, 23.301], [1.609, 9.403, 22.875], [9.52, 4.154, 21.777], [7.677, 4.177, 14.269], [8.154, 7.657, 23.251], [8.154, 0.655, 23.249], [5.19, 2.27, 17.491], [8.06, 9.547, 19.076], [4.272, 0.658, 21.773], [0.4, 1.987, 19.324], [5.383, 9.407, 21.485], [9.469, 0.59, 19.724], [8.105, 5.908, 21.291], [1.782, 8.745, 18.023], [0.032, 8.035, 17.898], [4.694, 10.34, 13.676], [0.811, 7.526, 16.211], [7.573, 7.159, 15.262], [0.878, 9.632, 13.597], [9.629, 9.316, 14.492], [7.768, 2.466, 15.169], [2.511, 5.921, 14.599], [0.778, 6.02, 15.142], [6.0, 1.728, 14.894], [6.659, 9.221, 17.446], [3.786, 5.855, 15.765], [8.787, 5.852, 17.442], [1.253, 10.304, 15.386], [8.707, 7.868, 14.174], [8.799, 5.013, 13.155], [9.523, 1.949, 14.644], [9.816, 1.993, 12.859], [7.857, 0.776, 16.16], [9.562, 7.719, 19.458], [1.733, 0.695, 19.227]]}, "run_times": ["melt and quench of 2 cells with the learned potential PET-MAD, 64 runs (165 atoms): 2,608 to 5,691 s each on 4 vCPUs (AMD EPYC, Intel Xeon).", "r²SCAN relaxation, 128 runs (165 atoms): 103 to 816 s each on 16 vCPUs (AMD EPYC, Intel Xeon).", "HSE06 single point, 4 runs (165 atoms): 396 to 759 s each on 16 vCPUs (AMD EPYC)."]}